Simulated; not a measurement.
{"formula": "SrCaZn2Ga2", "space_group": "P-3m1", "property": "orbital make-up of the electronic states", "method": {"name": "r²SCAN, with Löwdin's projections of the states", "program": "our DFT code", "known_error": "In our tests on 61 crystals, our DFT code and VASP agreed within 0.05 eV on a centre and 1 point on a share nine times in ten, but another choice of orbitals often changes a share by 10 to 60% of itself, and typically moves a centre by 0.1 eV, or by 0.3 for an early metal's d and 0.7 for a metal's p."}, "notes": ["Our DFT code projects the states on free atoms' orbitals, made orthogonal by Löwdin's method, and our own script averages over energy, so counts and shares are approximate.", "A shell's centre is the mean energy of the middle 80% of its filled states, over all its element's atoms, and its marks are the means around their 10% and 90% points. Its count includes its share of the bonds, so a formally empty shell has one too.", "In our tests against measurement (in arXiv:1505.05245 and arXiv:2007.11150), r²SCAN put the d states of Zn and Cd 1.6 to 3.2 eV too high.", "Energies are from the Fermi level, and states are counted down to −17 eV. A shell may have gaps between its marks, so its centre is a mean and needn't be a level. Weight in a distant band can pull a mark far out, and the centre too.", "Densities of states are of both spins, and are converged to about 5%, except beside narrow peaks and in dips. Those at the Fermi level are averaged over about 0.1 eV, so beside a steep edge they take in its tail.", "The rest of the states lies in shells that aren't named, such as most elements' outer s, or in no orbital, as between the atoms. Most metals' empty p shells aren't projected on, so their neighbours' counts and shares take in part of that weight.", "The empty d shells of Sr and Ca are projected on for the shares, and not for the counts.", "The d shells of Sr and Ca are wide enough to take in part of the neighbours' states, so their weight at the Fermi level can be too high."], "structure": {"cell": {"a": 4.532, "c": 7.626}, "sites": [["Sr", "1a", 0, 0, 0], ["Ca", "1b", 0, 0, 0.5], ["Zn", "2d", "1/3", "2/3", 0.2943], ["Ga", "2d", "1/3", "2/3", 0.71]], "relaxed_in": "r²SCAN", "starting_structure": "a calculated one from the Alexandria database"}, "values": {"filled_shells": {"Zn 3d": {"electrons_per_atom": 10.0, "centre_eV": -7.3, "lower_mark_eV": -7.6, "upper_mark_eV": -7.1}, "Ga 4s": {"electrons_per_atom": 1.6, "centre_eV": -6.13, "lower_mark_eV": -8.0, "upper_mark_eV": -2.7}, "Ga 4p": {"electrons_per_atom": 3.4, "centre_eV": -1.76, "lower_mark_eV": -4.8, "upper_mark_eV": -0.4}}, "states_at_the_fermi_level_per_eV_per_atom": 0.29, "mean_states_per_eV_per_atom_in_ranges_from_the_fermi_level": {"−1.5 to 0 eV": 0.54, "−0.3 to 0 eV": 0.35, "0 to 0.3 eV": 0.31, "0 to 1.5 eV": 0.36}, "shares_at_the_fermi_level_percent": {"Ga 4p": 48, "Sr 4d": 23, "Ca 3d": 16, "Ga 4s": 2, "Zn 3d": 1, "the rest": 11}, "states_at_the_fermi_level_per_eV_per_atom_of_its_element": {"Sr 4d": 0.4, "Ca 3d": 0.27, "Zn 3d": 0.009, "Ga 4s": 0.016, "Ga 4p": 0.42}}, "ground_state": {"method": "r²SCAN", "program": "our DFT code", "energy_above_hull_meV_per_atom": 0, "magnetic_order": "none"}, "notes_on_the_results": {"notes": ["Within 1.5 eV of the Fermi level the density of states, per eV and atom and averaged over about 0.1 eV, is highest (0.72) at −0.80 eV. It stays above half of that from −1.63 to −0.18 eV, which reaches beyond those 1.5 eV. Within 1.5 eV of the Fermi level it is lowest (0.27) at +0.80 eV."]}, "run_times": {"this_property": ["Our DFT code, r²SCAN single point with density of states, 2 runs (6 atoms, 405 k-points, 2,601-point k-mesh for the density of states): 11 to 13 s each on 16 vCPUs.", "Of these, the runs added for the analysis of the shells (methods run: r²SCAN) used 3.5 vCPU-minutes.", "Of these, the runs added for the analysis of the Fermi level (methods run: r²SCAN) used 2.9 vCPU-minutes.", "A calculation may also rest on runs that weren't added for it."]}}